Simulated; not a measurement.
{"formula": "PtTeSe4", "space_group": "C2/m", "property": "refractive index and optical absorption", "method": {"name": "r²SCAN+rVV10 by independent particles, moved to HSE06's gap, without excitons, local fields, phonons or spin–orbit coupling", "program": "dft", "known_error": "In our tests on 54 crystals with direct gaps over 1.2 eV, it missed the refractive index measured below the gap by 3% on average, while Abbe numbers were about a quarter too high, and absorption near the edge was often only half the measured."}, "notes": ["Local fields would lower the index and the absorption most for light polarised perpendicular to its layers. In our tests on four layered semiconductors, that index less the one within the layers was 0.2 to 0.6 too high, so a large birefringence may be half the real one, and a small one many times too small or of the wrong sign. If p, d or f levels of Pt and Te form a band edge, spin–orbit coupling mixes them, which can brighten a weak or forbidden transition, though not one that parity forbids, and can shrink the spread between polarisations.", "The onsets share the error of HSE06's gap. In our tests on nine compounds of Pd, Pt or Ir without moments, none an oxide, fluoride or chloride, HSE06 missed the measured gap by 0.3 eV on average, either way.", "Coordinates of k are in the reciprocal axes of the conventional cell.", "The remaining notes are on the crystal's structure and ground state.", "Without spin–orbit coupling, a narrow gap in r²SCAN+rVV10 of a compound of Sb, Te, Hg or Tl can be too wide as well as too narrow."], "structure": {"cell": {"a": 12.075, "b": 3.797, "c": 6.588, "beta": 101.02}, "sites": [["Pt", "2a", 0, 0, 0], ["Te", "2d", 0, 0.5, 0.5], ["Se", "4i", 0.1329, 0, 0.3474], ["Se", "4i", 0.3791, 0, 0.0923]], "relaxed_in": "r²SCAN+rVV10", "starting_structure": "a calculated one from the Open Quantum Materials Database"}, "values": {"refractive_index_at_long_wavelengths": 4.6, "electronic_permittivity": 21.1, "refractive_index_at_589_nm": 5.12, "refractive_index_at_589_nm_by_polarisation": {"at 23° from a": 4.73, "along b": 5.36, "at 12° from c": 5.28}, "birefringence_at_long_wavelengths": 0.471, "birefringence_at_589_nm": 0.628, "abbe_number": null, "onset_of_direct_absorption_at_1_per_μm_eV": 0.69, "onset_above_band_gap_eV": 0.27, "onset_of_direct_absorption_at_10_per_μm_eV": 1.1, "direct_absorption_at_589_nm_per_μm": 43, "efficiency_of_an_ideal_solar_cell_0.5_μm_thick_by_direct_absorption_percent": 9.8}, "ground_state": {"method": "r²SCAN+rVV10", "program": "dft", "energy_above_hull_meV_per_atom": 63, "magnetic_order": "none"}, "notes_on_the_results": {"notes": ["Every transition is moved up by 0.30 eV, which makes the least direct gap 0.68 eV, as in HSE06. The band gap in HSE06 is 0.43 eV, and without phonons nothing is absorbed between the two.", "The transition across r²SCAN+rVV10's least direct gap, at a point near k = (0.31, 0.18, −0.21), is weak: its Kane energy 2|p|²/m is 0.52 eV, as a mean over polarisations. The first transition at that point whose mean Kane energy is 1 eV or more lies 1.17 eV higher.", "Some polarisation reaches 1 per μm at 0.68 eV, and at 0.81 eV all of them do, a spread of 0.13 eV. The first polarisation lies at 36° from c and the last at 19° from a, 84° apart.", "Up to 8 eV, the mean ε₂, smoothed, has peaks of 12 at 1.3 eV, 29 at 3.0 eV and 4.6 at 6.9 eV.", "Light of 589 nm lies above the direct gap, so the index there is the real part of a complex one, which we haven't tested and which can change fast with the wavelength. The mean index doesn't rise from 656 nm to 486, where it is 5.26 and 4.93, so it has no Abbe number.", "Sunlight (AM1.5G) offers 66.8 mA/cm² above the band gap of 0.43 eV, of which a film 500 nm thick on a mirror, with no reflection at its front, absorbs 60.2 by direct transitions. With only the radiative loss of a perfect absorber with that gap, a film's efficiency would be 9.8%.", "The remaining notes are on the crystal's structure and ground state.", "The crystal's relaxation began in space group P-1 with 6 atoms in the primitive cell, and ended within 0.03 Å of the higher symmetry of space group C2/m."]}, "run_times": {"this_property": ["HSE06 single point with band energies, 3 runs (6 atoms, 112 k-points): from 27 s (bands at 11 k-points) to 32 s (bands at 15 k-points) on 16 vCPUs (AMD EPYC), summing to 88 s.", "HSE06 single point (6 atoms, 112 k-points): 66 s on 16 vCPUs (AMD EPYC).", "r²SCAN+rVV10 single point with independent-particle optics (6 atoms, 240 k-points, 33 empty bands): 17 min on 4 vCPUs (AMD EPYC).", "r²SCAN+rVV10 single point with independent-particle optics (6 atoms, 240 k-points, 1 k-point for the optics, 14 empty bands): 15 s on 16 vCPUs (AMD EPYC).", "Together these used 1.9 vCPU-hours."]}}